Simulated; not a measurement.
{"series": "Capture at the levels of Al_Hf–Sr_Hf in Hf₀.₅Zr₀.₅O₂ in hafnia's polar orthorhombic form, with Hf and Zr in alternate (001) planes", "what_changes": "the charge", "about": "These values are gathered from the members' own records, and the series may have further members that aren't given here. A pair of members is compared in the methods that have both. The methods disagree on it if two put it in opposite orders, each by more than any stated margin, and it's otherwise too close to tell if one is within that margin. Signs are counted likewise. A percentage is null where the mean size is within the margin. Agreement between methods doesn't show that they're right.", "quantities": [{"quantity": "the level above the valence band, in eV", "methods_and_checks": ["DFT, in supercells of 120 to 224 sites, with the screened hybrid HSE06, r²SCAN with 1/ε∞ of exact exchange (DD-r²SCAN), the middle-range hybrid HISS and plain r²SCAN. Each has its own band edges and its own curves, along the line between the two charges' minima. A small v is a vacancy. HSE06's levels passed their lab check, missing 55 measured ones, mostly in Si, Ge and GaN, by 0.13 eV on average (10% of the gap), while HISS's and r²SCAN's failed it. HSE06's differences within a host missed by 0.14 eV, nearly their own mean size, its only three in oxides were about 0.4 eV too shallow, and no gate oxide or silicon nitride was checked."], "members": [{"member": "(-1/-2)", "note": "-2 is never the stable charge. Its own record has further notes.", "HSE06": 2.2, "DD-r²SCAN": 2.39, "HISS": 2.84, "r²SCAN": 1.16}, {"member": "(-2/-3)", "note": "-2 is never the stable charge.", "HSE06": 1.56, "DD-r²SCAN": 1.93, "HISS": 2.04, "r²SCAN": 0.89}], "agreement": {"margin": 0.03, "all methods": {"on_each_member's_sign": {"disagree": 0}, "on_each_pair's_order": {"disagree": 0}}, "DD-r²SCAN against HSE06": {"on_each_member's_sign": {"disagree": 0}, "on_each_pair's_order": {"disagree": 0}, "mean_difference": 0.28, "mean_absolute_difference_as_percent_of_the_mean_size": 14.9, "mean_absolute_difference_in_changes_between_members_as_percent_of_their_mean_size": 28.1}, "HISS against HSE06": {"on_each_member's_sign": {"disagree": 0}, "on_each_pair's_order": {"disagree": 0}, "mean_difference": 0.56, "mean_absolute_difference_as_percent_of_the_mean_size": 29.8, "mean_absolute_difference_in_changes_between_members_as_percent_of_their_mean_size": 25.0}, "r²SCAN against HSE06": {"on_each_member's_sign": {"disagree": 0}, "on_each_pair's_order": {"disagree": 0}, "mean_difference": -0.855, "mean_absolute_difference_as_percent_of_the_mean_size": 45.5, "mean_absolute_difference_in_changes_between_members_as_percent_of_their_mean_size": 57.8}}}, {"quantity": "the mean of the two charges' relaxation energies, in eV", "methods_and_checks": ["DFT, in supercells of 120 to 224 sites, with the screened hybrid HSE06, r²SCAN with 1/ε∞ of exact exchange (DD-r²SCAN), the middle-range hybrid HISS and plain r²SCAN. Each has its own band edges and its own curves, along the line between the two charges' minima. A small v is a vacancy. These missed their lab check: 20 in HSE06, mostly in GaN, were too large by 0.17 eV on average (53% of their mean), as an offset and not a factor, though changes within a host were good to 28%."], "members": [{"member": "(-1/-2)", "note": "-2 is never the stable charge. Its own record has further notes. HSE06's, DD-r²SCAN's, HISS's and r²SCAN's rest on an extended curve. In r²SCAN the relaxation energy of Al_Hf–Sr_Hf(-1) is from a calculated point that the curves leave out, where the carrier has partly spread.", "HSE06": 3.36, "DD-r²SCAN": 3.42, "HISS": 3.89}, {"member": "(-2/-3)", "note": "-2 is never the stable charge. r²SCAN's rests on an extended curve.", "HSE06": 1.53, "DD-r²SCAN": 1.59, "HISS": 1.75, "r²SCAN": 1.23}]}, {"quantity": "the classical barrier to capturing an electron, in eV, where the level is in the gap and the curves give one under 2.5", "methods_and_checks": ["DFT, in supercells of 120 to 224 sites, with the screened hybrid HSE06, r²SCAN with 1/ε∞ of exact exchange (DD-r²SCAN), the middle-range hybrid HISS and plain r²SCAN. Each has its own band edges and its own curves, along the line between the two charges' minima. A small v is a vacancy. These missed their lab check: half of 16 in HSE06 were 0.12 to 2.3 eV where the measured activation energy is under 0.09, so a high one doesn't show that the real capture is slow."], "members": [{"member": "(-1/-2)", "note": "-2 is never the stable charge. Its own record has further notes. HSE06's, DD-r²SCAN's, HISS's and r²SCAN's rest on an extended curve.", "HSE06": 0.03, "DD-r²SCAN": 0.0, "HISS": 0.05, "r²SCAN": 0.01}, {"member": "(-2/-3)", "note": "-2 is never the stable charge."}]}, {"quantity": "the classical barrier to capturing a hole, in eV, where the level is in the gap and the curves give one under 2.5", "methods_and_checks": ["DFT, in supercells of 120 to 224 sites, with the screened hybrid HSE06, r²SCAN with 1/ε∞ of exact exchange (DD-r²SCAN), the middle-range hybrid HISS and plain r²SCAN. Each has its own band edges and its own curves, along the line between the two charges' minima. A small v is a vacancy. These missed their lab check: half of 16 in HSE06 were 0.12 to 2.3 eV where the measured activation energy is under 0.09, so a high one doesn't show that the real capture is slow."], "members": [{"member": "(-1/-2)", "note": "-2 is never the stable charge. Its own record has further notes.", "HSE06": 0.06, "DD-r²SCAN": 0.02, "HISS": 0.03}, {"member": "(-2/-3)", "note": "-2 is never the stable charge. HSE06's, DD-r²SCAN's, HISS's and r²SCAN's rest on an extended curve.", "HSE06": 0.03, "HISS": 0.06, "r²SCAN": 0.0}]}]}